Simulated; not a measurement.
{"formula": "BaP3", "space_group": "P2_1/c", "property": "relaxed structure and formation energy", "method": {"name": "r²SCAN+rVV10", "program": "dft", "known_error": "On compounds with a large volume per atom in our tests, it missed measured formation enthalpies by 0.06 eV per atom and volumes by 1.7% on average. Its competing phases and elements may have used any of our builds. Put on one zero, their energies agreed within 0.13 meV per atom in nine of ten, but about one magnetic run in fifty ended in another state."}, "notes": ["A learned potential took the relaxation's first steps, and DFT finished it. No distortion of lower symmetry was looked for, except any that an order of spins or orbitals brings, so the crystal may be unstable against one.", "The hull is built from a list of measured and predicted phases of these elements, in the same method. Most of those were relaxed by a learned potential and then loosely by DFT, which in a few left the potential's cell as it was.", "A label such as P1 counts that element's sites, in the structure's order.", "The formation energy is relative to bcc Ba and black P (measured enthalpies usually start from red P or else from white P, which lies higher).", "A real form can lie above another if it is made at high pressure or temperature. DFT can also misrank two forms, as r²SCAN puts rutile above anatase, and hcp Co above bcc.", "The gap in r²SCAN+rVV10 is typically 20 to 30% too narrow, by our tests."], "structure": {"cell": {"a": 6.502, "b": 7.759, "c": 8.19, "beta": 104.81}, "sites": [["Ba", "4e", 0.1894, 0.1133, 0.3027], ["P", "4e", 0.1964, 0.7281, 0.5423], ["P", "4e", 0.3098, 0.5396, 0.1865], ["P", "4e", 0.4609, 0.6311, 0.4443]], "relaxed_in": "r²SCAN+rVV10", "before_relaxation": {"source": "a calculated one from the Materials Project", "space_group": "P2_1/c", "cell": {"a": 6.588, "b": 7.826, "c": 8.229, "beta": 105}, "sites": [["Ba", "4e", 0.1883, 0.1115, 0.303], ["P", "4e", 0.2013, 0.7286, 0.5425], ["P", "4e", 0.3123, 0.543, 0.1882], ["P", "4e", 0.4617, 0.6306, 0.4459]]}}, "values": {"formation_energy_eV_per_atom": -0.837, "energy_above_hull_meV_per_atom": 12, "cohesive_energy_eV_per_atom": 4.05, "band_gap_eV": 1.59, "gap_is_direct": false, "least_direct_gap_eV": 1.7, "density_g_per_cm3": 3.83, "volume_Å3_per_atom": 24.96, "magnetic_order": "none", "dimensions_of_bonding": 3, "is_polar": false, "nearest_neighbours_Å": {"P–P": 2.18, "Ba–P": 3.26}, "neighbours": {"Ba": "10 P at 3.26 to 3.58 Å [2 more P at 4.06 to 4.17 Å]", "P1": "2 P at 2.18 and 2.21 Å (107° apart) and 4 Ba at 3.32 to 3.57 Å", "P2": "2 P at 2.18 and 2.21 Å (105° apart) and 4 Ba at 3.26 to 3.58 Å", "P3": "3 P (2 at 2.21 and 1 at 2.23 Å) and 2 Ba at 3.31 and 3.41 Å"}, "lowest_mixture_of_other_formulas": [{"formula": "Ba3P14", "space_group": "P2_1/c", "share_of_atoms": 0.531, "formation_energy_eV_per_atom": -0.625, "structure_is_from": "the Materials Project"}, {"formula": "BaP2", "space_group": "P2_1/c", "share_of_atoms": 0.469, "formation_energy_eV_per_atom": -1.016, "structure_is_from": "the Materials Project"}], "energy_above_that_mixture_meV_per_atom": -29}, "notes_on_the_results": {"notes": ["Through its 10 P, Ba shares faces with 5 Ba, edges with 2 Ba, and corners with 6 Ba.", "The crystal lies 12 meV per atom above another structure of this formula, one from the Materials Project in space group C2/m. That structure has a formation energy of −0.849 eV per atom and 24.6 Å³ per atom, and is listed with 8 atoms in its primitive cell. On its own mesh of k-points, that structure's gap is 0.8 eV in r²SCAN+rVV10 (a full calculation, which looks between those k-points, may find it up to 1 eV narrower, or closed).", "The relaxed crystal is itself among the listed phases, one from the Materials Project, and the Materials Project or the COD lists a sample in its space group.", "No moments survive from a start with parallel spins.", "The band gap is indirect, from a point near k = (0.5, 0.44, 0) to a point near k = (0.5, 0.17, 0). At their nearest, the two edges' k-points lie 0.22 Å⁻¹ apart. The least direct gap lies at a point near k = (0.5, 0.37, 0). Here k is in the reciprocal axes of the conventional cell."]}, "run_times": {"relaxation_and_ground_state": ["r²SCAN+rVV10 single point (16 atoms, 24 k-points, spin-polarised): 13 s on 4 vCPUs (AMD EPYC).", "r²SCAN+rVV10 single point (16 atoms, 96 k-points): 7 s on 16 vCPUs (AMD EPYC).", "r²SCAN+rVV10 relaxation (16 atoms, 24 k-points, 7 steps): 9 s on 16 vCPUs (AMD EPYC).", "r²SCAN+rVV10 single point with band energies, 3 runs (16 atoms, 24 k-points): from 6 s (bands at 37 k-points) to 10 s (bands at 97 k-points) on 16 vCPUs (AMD EPYC), summing to 24 s.", "Together these used 12 vCPU-minutes."]}}